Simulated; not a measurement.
{"formula": "Rh2CuZn", "space_group": "P4/mmm", "property": "magnetic ordering temperature, exchange couplings and magnons", "method": {"name": "r²SCAN linear response, with a classical Monte Carlo", "program": "The DFT code and UppASD 6.0.2"}, "notes": ["The spins are turned slightly, with all the electrons free to relax, and the energy is mapped on E = −Σ J e·e over pairs of unit vectors, so a positive J favours parallel spins.", "The Curie–Weiss temperature is much rougher than an ordering temperature, and can have the wrong sign where couplings compete.", "A coupling's neighbours are the number of such pairs that an atom of its first site has, on average."], "caution": "Some of these results are doubtful; see the notes after them.", "structure": {"cell": {"a": 4.183, "c": 2.978}, "sites": [["Rh", "2e", 0, 0.5, 0.5], ["Cu", "1a", 0, 0, 0], ["Zn", "1c", 0.5, 0.5, 0]], "relaxed_in": "r²SCAN", "starting_structure": "a calculated one from the Open Quantum Materials Database"}, "values": {"curie_temperature_K": 182, "mean_field_temperature_K": 236, "curie_weiss_temperature_K": 236, "model_keeps_the_order": true, "magnon_bandwidth_meV": 380, "mean_spins_with_what_they_induce_μB": {"Rh": 0.49}, "chief_couplings": [{"pair": "Rh–Rh", "distance_Å": 2.96, "neighbours": 4, "J_meV": 6.4}, {"pair": "Rh–Rh", "distance_Å": 2.98, "neighbours": 2, "J_meV": 8.1}, {"pair": "Rh–Rh", "distance_Å": 4.19, "neighbours": 10, "J_meV": 1.5}, {"pair": "Rh–Rh", "distance_Å": 4.19, "neighbours": 2, "J_meV": 0.6}, {"pair": "Rh–Rh", "distance_Å": 5.13, "neighbours": 4, "J_meV": 1.2}, {"pair": "Rh–Rh", "distance_Å": 5.13, "neighbours": 4, "J_meV": 0.8}, {"pair": "Rh–Rh", "distance_Å": 5.92, "neighbours": 4, "J_meV": -1.5}, {"pair": "Rh–Rh", "distance_Å": 8.88, "neighbours": 4, "J_meV": -0.8}, {"pair": "Rh–Rh", "distance_Å": 8.88, "neighbours": 8, "J_meV": -0.1}]}, "ground_state": {"method": "r²SCAN", "program": "dft", "energy_above_hull_meV_per_atom": 67, "magnetic_order": "ferromagnetic"}, "notes_on_the_results": {"notes": ["In this calculation it is a metal. The moment on Cu (0.20 μB) counts as induced, and not as a spin. Induced moments are by Hirshfeld's partitioning.", "All of one atom's couplings add up to: Rh +61.1 meV. The model fades them out between 12 and 24 Å, and each sum is of the faded ones, though the chief couplings are given whole.", "In the model this order is stable against every small turn, so no spiral, canting or other order lies lower.", "Moments this small change their size as they turn, which the model leaves out, so the temperatures may be wrong by a factor of two or more.", "The magnons are from linear spin-wave theory without anisotropy, and the stiffness D of ħω = Dq² is 288 meV Å², the geometric mean of three principal values that run from 210 to 560. That is an exchange stiffness A of 2.2 pJ/m. But the long waves depend too much on distant couplings for that to be given as a value. The higher magnons would be broadened by the electrons' spin flips. The model holds these small moments at a fixed size, so its magnons may be far off.", "The response is on a k-mesh of 1,728 points, with a smearing of 0.1 eV.", "A metal's distant couplings converge slowly. In our test on 142 metals of up to 16 atoms, by the force theorem, a k-mesh 1.5 times as fine, with the couplings faded out by 36 Å, changed the mean-field temperature by a median 1%. It changed those stiffnesses and magnon speeds that we would give as values by a median 3%, and one in ten by over 14%, and it reversed the order's stability against small turns in 9 of the metals.", "The remaining notes are on the crystal's structure and ground state.", "DFT often gives a metal weak moments that the real one lacks, so this one's may not be real.", "The ground state leaves out spin–orbit coupling, which is strong on Rh, and can change or remove the moments, and with them the order and any gap."]}, "run_times": {"this_property": ["r²SCAN single point (4 atoms, 300 k-points, spin-polarised, light settings): 12 s on 4 vCPUs (Intel Xeon).", "r²SCAN single point with exchange couplings (4 atoms, 1,728 k-points, spin-polarised): 8.5 min on 4 vCPUs (Intel Xeon).", "UppASD, classical Heisenberg Monte Carlo temperature scan with the model's ground state and spin waves (2 spins and 2,196 couplings per cell, supercells of some thousands of spins): 6.7 min on 4 vCPUs (Intel Xeon).", "Together these used 61 vCPU-minutes."]}}